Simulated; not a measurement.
{"formula": "LiReO2F4", "space_group": "P-42_1m", "property": "orbital make-up of the electronic states", "method": {"name": "r²SCAN+rVV10, with Löwdin's projections of the states", "program": "our DFT code", "known_error": "In our tests on 61 crystals, our DFT code and VASP agreed within 0.05 eV on a centre and 1 point on a share nine times in ten, but another choice of orbitals often changes a share by 10 to 60% of itself, and typically moves a centre by 0.1 eV, or by 0.3 for an early metal's d and 0.7 for a metal's p."}, "notes": ["Our DFT code projects the states on free atoms' orbitals, made orthogonal by Löwdin's method, and our own script averages over energy, so counts and shares are approximate.", "A shell's centre is the mean energy of the middle 80% of its filled states, over all its element's atoms, and its marks are the means around their 10% and 90% points. Its count includes its share of the bonds, so a formally empty shell has one too.", "What a shell has below the lowest energy that is counted, as in the 2s bands of N, O and F, is left out, so its count can be short.", "Energies are from the valence-band top, and states are counted down to −12 eV. A shell may have gaps between its marks, so its centre is a mean and needn't be a level. Weight in a distant band can pull a mark far out, and the centre too.", "The shares of the highest filled and the lowest empty state are means over any states that are degenerate with them. Those within 0.3 eV can differ, since a flatter band nearby can outweigh that state.", "The rest of the states lies in shells that aren't named, such as most elements' outer s, or in no orbital, as between the atoms. Most metals' empty p shells aren't projected on, so their neighbours' counts and shares take in part of that weight.", "These states are calculated without spin–orbit coupling, which would split Re 5d.", "The remaining notes are on the crystal's structure and ground state.", "The gap of a halide in r²SCAN+rVV10 is typically 25 to 35% too narrow, by our tests.", "With spin–orbit coupling a gap in r²SCAN+rVV10 is usually too narrow, so it needn't be nearer the real one than the gap without."], "structure": {"cell": {"a": 4.644, "c": 8.763}, "sites": [["Li", "2c", 0, 0.5, 0.0801], ["Re", "2c", 0, 0.5, 0.7219], ["O", "4e", 0.2, 0.7, 0.6023], ["F", "4e", 0.1885, 0.6885, 0.9047], ["F", "4e", 0.2195, 0.7195, 0.2402]], "relaxed_in": "r²SCAN+rVV10", "starting_structure": "a measured one from the Crystallography Open Database"}, "values": {"filled_shells": {"Re 5d": {"electrons_per_atom": 3.7, "centre_eV": -4.45, "lower_mark_eV": -5.5, "upper_mark_eV": -2.1}, "O 2p": {"electrons_per_atom": 4.4, "centre_eV": -1.78, "lower_mark_eV": -4.6, "upper_mark_eV": 0.0}, "F 2p": {"electrons_per_atom": 5.6, "centre_eV": -2.5, "lower_mark_eV": -5.0, "upper_mark_eV": -1.0}}, "shares_within_0.3_eV_of_the_valence_band_top_percent": {"O 2p": 87, "F 2p": 12, "the rest": 1}, "shares_within_0.3_eV_of_the_conduction_band_bottom_percent": {"Re 5d": 56, "O 2p": 26, "F 2p": 15, "the rest": 3}, "shares_of_the_highest_filled_state_percent": {"O 2p": 90, "F 2p": 9, "Re 5d": 1, "the rest": 1}, "shares_of_the_lowest_empty_state_percent": {"Re 5d": 57, "O 2p": 24, "F 2p": 16, "the rest": 3}}, "ground_state": {"method": "r²SCAN+rVV10", "program": "our DFT code", "energy_above_hull_meV_per_atom": 0, "magnetic_order": "none"}, "run_times": {"this_property": ["Our DFT code, r²SCAN+rVV10 single point with density of states (16 atoms, 108 k-points, 1,008-point k-mesh for the density of states): 19 s on 16 vCPUs (AMD EPYC)."]}}